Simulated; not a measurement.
{"formula": "Y7In3C2", "space_group": "Cmmm", "property": "Bader charges", "method": {"name": "r²SCAN, with Bader's analysis of the density", "program": "our DFT code", "known_error": "In our tests on over 100 crystals, our DFT code's and VASP's mean charges of an element differed by 0.01 e in the median, and by about 0.3 e at most, in perchlorates, where our DFT code's match a calculation with all the electrons."}, "notes": ["Sites are numbered by element in the order of the structure's list, and are given only where an element's atoms differ by 0.05 e or more.", "A Bader charge is not an oxidation state: in a salt it's usually smaller, and in an alloy it also counts how the atoms share the space.", "Our own script averages the atoms' charges, and gives any maximum of the density on a bond between two like atoms of a non-metal or metalloid to those atoms.", "Electrons between the atoms, as in an electride, count as an atom's unless the density has a maximum there."], "values": {"mean_charges_e": {"Y": 1.54, "In": -1.99, "C": -2.4}, "charges_of_unlike_sites_e": {"Y1": 1.55, "Y2": 1.48, "Y3": 1.57, "Y4": 1.56, "In1": -2.39, "In2": -1.79}, "mean_basin_volumes_Å3": {"Y": 17.7, "In": 42.9, "C": 19.4}}, "structure": {"cell": {"a": 4.936, "b": 24.179, "c": 4.881}, "sites": [["Y", "2a", 0, 0, 0], ["Y", "4i", 0, 0.2006, 0], ["Y", "4i", 0, 0.3975, 0], ["Y", "4j", 0, 0.0987, 0.5], ["In", "2c", 0.5, 0, 0.5], ["In", "4j", 0, 0.3022, 0.5], ["C", "4i", 0, 0.1029, 0]], "relaxed_in": "r²SCAN", "starting_structure": "a calculated one, made by putting other elements into a structure from the Materials Project or the Crystallography Open Database and relaxing it with the learned potential PET-OMat"}, "ground_state": {"method": "r²SCAN", "program": "our DFT code", "energy_above_hull_meV_per_atom": 44, "magnetic_order": "none"}, "run_times": {"this_property": ["Our DFT code, r²SCAN single point with Bader charges (12 atoms, 280 k-points): 22 s on 4 vCPUs (AMD EPYC)."]}}